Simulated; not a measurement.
{"property": "XPS core-level shifts at a defect", "host": "wurtzite ZnO", "formula": "ZnO", "space_group": "P6_3mc", "defect": "Sn on a site of Zn next to a vacancy of O", "symbol": "Sn_Zn–v_O(+2)", "charge": 2, "series": ["Core-level shifts of Sn in wurtzite ZnO", "Core-level shifts of the host's atoms around a guest on a site of Zn next to a vacancy of O in wurtzite ZnO"], "method": "Every value is calculated by DFT, and not measured, in the plane-wave PAW program VASP 6.6.1. The cell has 140 sites, on a lattice from r²SCAN in our DFT code, with one mean-value k-point, a cutoff of 410 eV, a finer grid for the density than usual and the PAW files O, Sn_d and Zn. The start is the lowest state of this charge in an earlier search of many sites, shapes and spins, in r²SCAN and HSE06. Its relaxation is in the meta-GGA r²SCAN, as a closed shell. That state's bonds, charges and core levels are used to choose at most three atoms, within 5.5 Å of the defect. On that structure, r²SCAN, the screened hybrid HSE06 and the GGA PBEsol give each one's binding energy as the difference of two total energies (ΔSCF), without and with a whole core hole. Its electron leaves the cell, the valence electrons relax, and the atoms and the other core electrons are held. The hole has no spin, and there is no spin–orbit coupling. Such an energy holds a constant of the PAW file, so only its shift is given, from a reference in the same supercell. Our own code aligns each cell with the perfect one by its far atoms' core levels, and takes out the potential of a charged defect's images, as Kumagai and Oba's point charges (Phys. Rev. B 89, 195205) in the crystal's calculated static permittivity. Bader charges are from critic2, with the smooth valence density summed in the whole density's basins, so they can differ from all-electron ones. The warm-ups start from neutral atoms' density, which in a charged cell draws a harmless warning from VASP's mixer (BRMIX).", "definitions": "A positive shift is to a higher binding energy. It's that between two peaks of one sample, with one Fermi level, in the limit of few defects. A defect that moves the Fermi level also moves all the peaks together, which isn't counted. A charged defect's own potential is counted, with no screening by free carriers or by a nearby defect of the other sign. The initial-state part is from the Kohn–Sham core level in the ground state, and the screening part is the rest, which is negative where the electrons screen the hole better than at the reference. The final state is the one that an SCF with a closed shell reached, and there are no satellites, widths or intensities. Few atoms lie beside a dilute defect, so a shift doesn't show that its peak could be seen. A small v is a vacancy.", "lab_check": "This method missed its lab check, whose mark was a mean miss of 25%. On 36 shifts of a host's atom with one or two known bonds changed, r²SCAN's mean miss was 0.63 eV, or 56% of the measured shifts' mean size (59% in HSE06 and 52% in PBEsol). Of the 34 that were measured at 0.3 eV or more, it gave 33 the right sign and 1 almost no shift, but it gave the smaller shift of Si–H in silicon the wrong sign. All are lines of O, C, Si, Ge or As, so no metal's line was checked, and none was measured at a lone defect in a bulk crystal. They are of the same bond at a surface, at an interface or in a film, where its strain, screening and charge differ. Our shift was too large in 13 of the 14 where our defect was charged (mostly O–H), and too small in 15 of the 22 where it was neutral. On 6 shifts between two forms of a guest, mostly in heavily doped or implanted samples, r²SCAN's mean miss was 2.55 eV (89%), with every sign right. Most of that miss is from two shifts in SiO₂ between forms of opposite charge, which it made about 2.5 times too large.", "known_error": "In our tests in r²SCAN, a cell about twice as large moved 35 shifts at 16 charged defects by a mean 0.02 eV (1.5% of their mean size) and at most 0.08, and 12 shifts at 6 neutral ones by a mean 0.04 eV (6%) and at most 0.15, at a deep defect in silicon. A cutoff of 600 eV with harder PAW files for the light elements moved 20 shifts by a mean 0.01 eV (0.7%). Like atoms' core levels in the perfect cells differ by up to 0.04 eV, and mostly by under 0.01, so a shift of under 0.1 eV means little. Searching 61 defects again, with three times the random moves, found a lower state at 7 of their 183 stable charges (4%).", "lines": [{"line": "Sn 3d", "atom": "Sn1", "which": "the defect's own Sn", "neighbours_in_r²SCAN": "3 O at 2.06 to 2.07 Å", "Bader_charge_in_r²SCAN_e": 1.38, "against": "the line of Sn_Zn(+2) in the same crystal", "shift_eV": {"r²SCAN": -0.87, "HSE06": -1.01, "PBEsol": -0.76}, "agreement_between_methods": "The three methods agree on the sign. They span 0.25 eV, or 28% of their mean size.", "parts_in_r²SCAN_eV": {"initial_state": -0.64, "screening": -0.23}, "alignment_and_images_included_in_r²SCAN_eV": -0.04, "reference_sites_in_r²SCAN": [{"neighbours": "4 O at 1.97 to 1.99 Å", "Bader_charge_e": 2.32}]}, {"line": "O 1s", "atom": "O2", "which": "the O whose bonds the defect changes most, or one of several such, which is on or near a site of its own, 2.1 Å from the nearest part of the defect", "neighbours_in_r²SCAN": "3 Zn at 2.03 to 2.04 Å and 1 Sn at 2.06 Å", "Bader_charge_in_r²SCAN_e": -1.28, "against": "the line of O in the perfect crystal", "shift_eV": {"r²SCAN": 1.16, "HSE06": 1.22, "PBEsol": 1.08}, "agreement_between_methods": "The three methods agree on the sign. They span 0.14 eV, or 12% of their mean size.", "parts_in_r²SCAN_eV": {"initial_state": 1.34, "screening": -0.18}, "alignment_and_images_included_in_r²SCAN_eV": 0.8, "reference_sites_in_r²SCAN": [{"neighbours": "4 Zn at 1.97 to 1.98 Å", "Bader_charge_e": -1.27}]}, {"line": "Zn 2p", "atom": "Zn5", "which": "the Zn whose bonds the defect changes most, or one of several such, which is on or near a site of its own, 2.2 Å from the nearest part of the defect", "neighbours_in_r²SCAN": "3 O at 1.90 to 1.92 Å", "Bader_charge_in_r²SCAN_e": 1.17, "against": "the line of Zn in the perfect crystal", "shift_eV": {"r²SCAN": 1.43, "HSE06": 1.5, "PBEsol": 1.38}, "agreement_between_methods": "The three methods agree on the sign. They span 0.12 eV, or 8% of their mean size.", "parts_in_r²SCAN_eV": {"initial_state": 1.81, "screening": -0.38}, "alignment_and_images_included_in_r²SCAN_eV": 0.8, "reference_sites_in_r²SCAN": [{"neighbours": "4 O at 1.97 to 1.98 Å", "Bader_charge_e": 1.27}]}], "structure_in_r²SCAN": {"shape": "One Sn lies 0.42 Å from a 4-fold site of Zn, with 3 O at 2.06 to 2.07 Å. A 4-fold site of O is empty, 1.55 Å from the Sn.", "largest_force_eV_per_Å": 0.03, "triplet_above_the_closed_shell_at_this_structure_and_k_point_eV": 2.09, "nearest_and_most_shifted_atoms": {"columns": "atom, x, y and z (Å from the defect's middle), Bader charge (e), and initial-state shift (eV; O 1s, Sn 3d and Zn 2p) from its own site in the perfect crystal, or for one of the defect's own atoms from its reference", "rows": ["Sn1 0.001 -0.737 0.239 +1.38 -0.64", "O2 -1.553 -2.006 -0.231 -1.28 +1.34", "O3 1.553 -2.007 -0.231 -1.28 +1.34", "O4 -0.001 -1.111 2.279 -1.28 +1.30", "Zn5 -1.817 1.783 0.467 +1.17 +1.81", "Zn6 1.816 1.785 0.469 +1.17 +1.81", "Zn7 0.000 0.753 -2.605 +1.19 +1.73", "O8 0.000 -1.154 -2.823 -1.27 +1.04", "Zn9 0.000 0.763 3.059 +1.27 +0.98", "O10 -1.609 1.663 2.376 -1.26 +0.97", "O11 1.609 1.665 2.377 -1.26 +0.96", "O12 -1.600 3.532 -0.252 -1.26 +0.91", "O13 1.598 3.533 -0.252 -1.26 +0.91", "O14 1.640 1.682 -2.845 -1.26 +0.93", "O15 -1.640 1.682 -2.847 -1.26 +0.91", "O16 3.233 0.721 -0.253 -1.26 +0.95"]}, "references": {"Sn_Zn(+2)": "One Sn lies on a 4-fold site of Zn, with 4 O at 1.97 to 1.99 Å."}, "primitive_cell_Å": ["3.2354 0.0000 0.0000", "-1.6177 2.8020 0.0000", "0.0000 0.0000 5.2115"], "supercell_matrix": [[2, 4, -1], [1, -3, -1], [-4, -3, -1]], "nearest_image_Å": 12.4}, "run_times": ["r²SCAN relaxation in VASP, with core levels and a triplet's single point, 2 runs (139 to 140 atoms): 776 to 1,095 s each on 16 vCPUs (AMD EPYC).", "r²SCAN relaxation of the perfect cell in VASP, with core levels (140 atoms): 606 s on 16 vCPUs (AMD EPYC).", "r²SCAN single point in VASP, and its Bader charges in critic2, 3 runs (139 to 140 atoms): 429 to 525 s each on 16 vCPUs (AMD EPYC).", "r²SCAN single points without a core hole and with each, in VASP, from a semilocal warm-up, 4 runs (139 to 140 atoms): 648 to 909 s each on 16 vCPUs (AMD EPYC, Intel Xeon).", "HSE06 single point without a core hole, in VASP, from a semilocal warm-up, 3 runs (139 to 140 atoms): 999 to 1,741 s each on 16 vCPUs (AMD EPYC, Intel Xeon).", "HSE06 single point with a core hole, in VASP, from a semilocal warm-up, 6 runs (139 to 140 atoms): 1,057 to 1,996 s each on 16 vCPUs (AMD EPYC, Intel Xeon).", "PBEsol single points without a core hole and with each, in VASP, from a semilocal warm-up, 4 runs (139 to 140 atoms): 402 to 833 s each on 16 vCPUs (AMD EPYC).", "PBEsol single point without a core hole, in VASP, from a semilocal warm-up (140 atoms): 241 s on 16 vCPUs (AMD EPYC)."]}